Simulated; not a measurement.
{"formula": "HgFeCl2", "space_group": "C2/m", "property": "relaxed structure and formation energy", "method": {"name": "r²SCAN+U+rVV10 (U = 2.5 eV on Fe)", "program": "our DFT code", "known_error": "On oxides and halides with a U in our tests, it missed measured formation enthalpies by 0.03 eV per atom and volumes by 2% on average. Its competing phases and elements may have used any of our builds. Put on one zero, their energies agreed within 0.13 meV per atom in nine of ten, but about one magnetic run in fifty ended in another state."}, "notes": ["A learned potential took the relaxation's first steps, and DFT finished it. No distortion of lower symmetry was looked for, except any that an order of spins or orbitals brings, so the crystal may be unstable against one.", "The values with spin–orbit coupling rest on a further run, with no atom moved and the spins started along c. All the others leave it out. In our tests on six compounds, our DFT code and VASP differed by 0.01 eV per atom on average in the coupling's effect on the formation energy.", "The hull is built from a list of measured and predicted phases of these elements, in the same method. Most of those were relaxed by a learned potential and then loosely by DFT, which in a few left the potential's cell as it was.", "The energies of the metals with a U, and of O₂, F₂ and Cl₂, each have a shift that is fitted to measured formation enthalpies.", "The formation energy is relative to solid Hg, Fe's fitted energy and Cl₂'s fitted energy.", "Our list of phases has no other structure of this formula, so none was compared.", "Its gap is called direct or indirect in the zone of the magnetic cell, which is twice as large as the crystal's primitive cell and folds its bands.", "In our tests on five chlorides and bromides, the gap in r²SCAN with a U was up to 1.5 eV too narrow.", "r²SCAN+U+rVV10 can choose the wrong magnetic order, or give one to a crystal that really has none."], "caution": "Some of these results are doubtful; see the notes after them.", "values": {"formation_energy_eV_per_atom": -0.853, "energy_above_hull_meV_per_atom": 60, "band_gap_eV": 0.62, "gap_is_direct": false, "least_direct_gap_eV": 1.13, "density_g_per_cm3": 5.54, "volume_Å3_per_atom": 24.53, "magnetic_order": "antiferromagnetic", "kind_of_order_is_decided_in_this_method": false, "net_moment_μB_per_formula_unit": 0.0, "formation_energy_with_spin_orbit_eV_per_atom": -0.833, "band_gap_with_spin_orbit_eV": 0.63, "dimensions_of_bonding": 2, "is_polar": false, "nearest_neighbours_Å": {"Fe–Cl": 2.47, "Hg–Hg": 3.51}, "neighbours": {"Hg": "6 Hg (2 at 3.51 and 4 at 3.56 Å)", "Fe": "6 Cl (4 at 2.47 and 2 at 2.50 Å) [FeCl₆ octahedron]", "Cl": "3 Fe (2 at 2.47 and 1 at 2.50 Å)"}, "shortest_distances_of_other_pairs_Å": {"Fe–Fe": 3.51}, "lowest_mixture_of_other_formulas": [{"formula": "FeCl2", "space_group": "C2/m", "share_of_atoms": 0.75, "formation_energy_eV_per_atom": -1.217, "structure_is_from": "the Materials Project"}, {"formula": "Hg", "share_of_atoms": 0.25}], "energy_above_that_mixture_meV_per_atom": 60}, "structure": {"cell": {"a": 6.204, "b": 3.506, "c": 9.25, "beta": 102.73}, "sites": [["Hg", "2a", 0, 0, 0], ["Fe", "2d", 0, 0.5, 0.5], ["Cl", "4i", 0.2165, 0, 0.6551]], "relaxed_in": "r²SCAN+U+rVV10 (U = 2.5 eV on Fe)", "before_relaxation": {"source": "a calculated one from the Alexandria database", "space_group": "C2/m", "cell": {"a": 6.066, "b": 3.503, "c": 10.205, "beta": 100.12}, "sites": [["Hg", "2a", 0, 0, 0], ["Fe", "2d", 0, 0.5, 0.5], ["Cl", "4i", 0.2084, 0, 0.6405]]}}, "notes_on_the_results": {"notes": ["The crystal's structure is within 0.1 Å of space group R-3m.", "Through its 6 Cl, Fe shares edges with 6 Fe. That count leaves out Hg.", "The strongest bonds, judged by their lengths, form layers and chains, and the shortest contact between those is Hg–Hg at 3.56 Å. That joins two of one kind of part, and not parts of different kinds.", "The magnetic order is undecided, since the lowest states are too close to rank with confidence.", "Occupations of the d shells' natural orbitals, out of 1 for each spin, with U = 2.5 eV on Fe: Fe, majority 1.00 × 5 and minority 0.99, 0.14, 0.11, 0.03 × 2.", "The electrons with a U may settle in several states, and this is the lowest that a search found in this cell."]}, "run_times": {"relaxation_and_ground_state": ["The learned potential PET-OMat, first guess at the structure, which DFT may not use (4 atoms): 6 s on 4 vCPUs (AMD EPYC).", "Our DFT code, r²SCAN+U+rVV10 single point, 20 runs: from 9 s (4 atoms, 192 k-points, light settings) to 21 s (4 atoms, 432 k-points, spin-polarised) on 4 vCPUs, summing to 4.9 min.", "Our DFT code, r²SCAN+U+rVV10 single point, 9 runs (spin-polarised, light settings): from 4 s (8 atoms, 144 k-points) to 18 s (16 atoms, 60 k-points) on 16 vCPUs, summing to 90 s.", "Our DFT code, r²SCAN+U+rVV10 search for the lowest filling of the orbitals, 2 runs (spin-polarised, light settings): 9 s (8 atoms, 16 k-points) and 38 s (4 atoms, 30 k-points) on 4 vCPUs.", "Our DFT code, r²SCAN+U+rVV10 relaxation, 6 runs (spin-polarised): from 8 s (4 atoms, 192 k-points, 2 steps) to 29 s (8 atoms, 216 k-points, 4 steps) on 16 vCPUs (Intel Xeon), summing to 1.8 min.", "Our DFT code, r²SCAN+U+rVV10 single point with band energies, 2 runs (8 atoms, 216 k-points, spin-polarised): 15 s (bands at 55 k-points) and 31 s (bands at 219 k-points) on 16 vCPUs (Intel Xeon).", "Our DFT code, r²SCAN+U+rVV10 single point with band energies (8 atoms, 60 k-points, bands at 13 k-points, spin-polarised): 25 s on 4 vCPUs (Intel Xeon).", "Our DFT code, r²SCAN+U+rVV10+SOC single point with band energies (8 atoms, 60 k-points, bands at 13 k-points): 24 s on 16 vCPUs (Intel Xeon).", "Together these used 97 vCPU-minutes."]}}